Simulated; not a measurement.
{"material": "amorphous Ge₁₈Se₂₉Te₂₇S₂₆", "nominal_atomic_percent": {"Ge": 18.0, "S": 26.0, "Se": 29.0, "Te": 27.0}, "how_its_cells_were_made": "A learned potential (a NEP) cooled 6 melts of about 100 atoms (starting temperature 1200 K) at 0.7 K/ps, under 0.3 GPa, and another, PET-MAD, annealed them. VASP, in r²SCAN+rVV10 without spin, then relaxed each glass's atoms and volume at 0 K. The melts were cooled under a load, which was chosen to bring six trial glasses near their measured densities. So fast a quench leaves more disorder than a real glass has, and the composition may really crystallise or unmix.", "cell": "Number 1 of 6. One cell's values scatter about the glass's.", "atoms_in_the_cell": {"Ge": 18, "S": 26, "Se": 29, "Te": 27}, "structure": {"method": "A learned potential's quench, last relaxed in r²SCAN+rVV10 by our DFT code.", "cubic_cell_side_angstrom": 14.709, "positions_angstrom": {"Ge": [[4.83, 12.95, 1.62], [14.12, 12.57, 4.16], [7.11, 6.81, 11.34], [10.46, 8.71, 1.3], [10.1, 9.98, 7.6], [10.16, 12.14, 1.04], [7.91, 5.59, 8.09], [0.23, 0.61, 5.13], [8.16, 7.59, 14.59], [6.16, 1.24, 0.83], [6.31, 2.76, 6.36], [2.99, 1.52, 7.12], [10.74, 13.08, 4.23], [10.0, 13.22, 6.96], [8.18, 12.24, 9.64], [10.9, 7.26, 6.78], [5.85, 3.89, 3.13], [10.18, 13.42, 12.59]], "S": [[6.68, 7.17, 7.2], [10.96, 8.29, 8.77], [5.03, 11.25, 3.05], [4.86, 0.34, 13.88], [5.0, 4.11, 5.19], [9.36, 10.47, 2.25], [11.48, 11.72, 7.72], [8.69, 14.13, 8.46], [11.17, 14.69, 5.74], [8.76, 5.93, 10.14], [8.92, 12.27, 5.24], [7.37, 5.89, 13.38], [7.15, 9.04, 11.46], [8.02, 3.42, 3.33], [6.94, 3.59, 8.33], [11.2, 3.6, 1.9], [8.03, 10.49, 8.24], [8.74, 12.88, 14.19], [9.92, 8.93, 5.64], [9.14, 6.96, 1.8], [12.23, 11.43, 4.1], [10.32, 14.01, 2.28], [4.62, 2.44, 1.98], [2.45, 0.91, 5.04], [14.55, 13.38, 6.23], [5.13, 6.06, 10.62]], "Se": [[5.27, 0.83, 7.3], [6.07, 12.75, 10.52], [14.13, 14.62, 3.0], [12.27, 11.49, 0.17], [7.7, 1.99, 12.46], [12.66, 8.62, 2.13], [6.78, 14.17, 2.23], [10.07, 11.67, 10.99], [3.25, 12.11, 6.35], [5.91, 6.06, 2.19], [1.04, 11.03, 3.35], [2.59, 8.14, 5.36], [2.12, 8.65, 9.93], [14.67, 4.31, 13.48], [13.03, 6.53, 6.01], [12.37, 13.49, 13.61], [7.96, 2.57, 0.04], [12.9, 4.72, 2.75], [10.05, 8.72, 13.67], [13.15, 8.36, 11.44], [5.17, 12.83, 13.95], [6.55, 9.25, 0.47], [2.46, 3.83, 7.61], [2.16, 7.48, 11.97], [1.25, 7.33, 3.56], [2.76, 14.11, 1.91], [9.76, 5.19, 6.69], [7.98, 1.86, 4.91], [12.21, 6.22, 11.74]], "Te": [[5.19, 12.83, 4.92], [13.71, 0.29, 11.3], [14.44, 12.28, 10.43], [5.27, 9.12, 12.99], [13.69, 2.75, 5.86], [12.63, 4.65, 9.7], [12.55, 2.88, 12.91], [0.2, 8.58, 13.24], [3.26, 0.2, 11.02], [1.44, 12.13, 1.1], [12.07, 1.73, 0.66], [1.68, 2.5, 14.08], [3.88, 3.62, 13.0], [2.6, 8.3, 1.62], [14.56, 2.65, 9.78], [13.47, 6.44, 0.95], [4.59, 7.39, 8.6], [4.09, 10.68, 10.18], [9.94, 1.16, 11.64], [14.44, 7.39, 7.95], [0.84, 9.5, 6.63], [4.72, 10.28, 7.38], [1.99, 11.99, 11.91], [1.18, 4.29, 5.44], [1.64, 14.71, 8.77], [3.79, 6.03, 0.76], [4.4, 2.64, 10.42]]}}, "density": {"method": "The volume that VASP's r²SCAN+rVV10 gave after the learned potential's quench.", "known_error": "It was about 4% under the measured density in 32 chalcogenide glasses and films.", "g_per_cm3": 4.11}, "thermal_conductivity": {"method": "Calculated by the harmonic theory of Allen and Feldman, in r²SCAN+rVV10 without spin, by our plane-wave PAW DFT code. That relaxed the cell's atoms again at its volume, to 0.003 eV/Å, and found its force constants by perturbation theory, at 300 eV and Γ. They were interpolated to 4×4×4 wavevectors. The long-ranged forces of the Born charges are left out in this cell, where the filled and empty levels at that k-point, which may be a defect's, lie within 0.5 eV, and the levels there are smeared by 0.05 eV. A mode's diffusivity sums its couplings to the others by the heat flux, and we gave that sum's delta function a Gaussian's standard deviation of 0.4 meV, which is four spacings of the lower half of the modes. The modes have Bose–Einstein statistics, and the structure is frozen at every temperature. Anharmonicity, the long free paths of sound waves, any electrons' heat and a film's interfaces are left out.", "known_error": "It usually reads low, and it failed its check on changes. For about 35 chalcogenide glasses and films at room temperature, it gave a median of about 0.75 of the measured value, and 0.6 to 1.15 for eight in ten. Most bulk selenides read about 0.7, as did Ge₂Sb₂Te₅, the best-measured film, while one laboratory's films and two Te-rich glasses mostly read high. It followed the changes among bulk Ge–Ga–Se glasses, but among like tellurides it did worse than assuming none. Other temperatures are unchecked, and many such glasses soften or crystallise below 600 K.", "cautions": ["Some of these results are doubtful; see the notes after them."], "at_300_k_w_per_m_k": 0.12, "along_x_y_and_z_at_300_k_w_per_m_k": [0.113, 0.111, 0.135], "by_temperature_w_per_m_k": {"100 K": 0.111, "150 K": 0.116, "200 K": 0.118, "250 K": 0.119, "300 K": 0.12, "400 K": 0.12, "500 K": 0.121, "600 K": 0.121}, "notes_on_the_results": {"cautions": ["In this cell, some interpolated modes away from Γ are imaginary, and are left out."]}}, "run_times": ["r²SCAN+rVV10 relaxation, perturbation theory and Allen–Feldman sums in our DFT code (100 atoms): 914 s on 16 vCPUs (AMD EPYC)."]}